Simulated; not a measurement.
{"formula": "Sc4Hf3O12", "space_group": "P-1", "property": "large polarons", "method": {"name": "r²SCAN, by Fröhlich's model and Feynman's solution of it, from the band masses, the Born charges and the vibrations at Γ", "program": "dft", "known_error": "In our tests on six simple semiconductors and halides, the electrons' coupling lay within 20% of the value that follows from measurements in five (listed by Devreese, arXiv:cond-mat/0004497) and was half of it in CuCl (whose measured phonon we took from memory), and holes, edges of d or f bands and compounds of Pb, Bi or Po weren't tested."}, "notes": ["Spin–orbit coupling is left out. Where an edge is made of the levels of Hf, other than s levels, it can change that carrier's mass severalfold, and the other values change with the mass.", "Masses are in electron masses, at the polar phonons' energy from each band edge, and α is the Fröhlich coupling. The model leaves out short-range forces, which can trap a carrier whatever its α.", "Here k is in the reciprocal vectors of the cell that is given.", "The remaining notes are on the crystal's structure and ground state.", "The gap in r²SCAN is typically 20 to 30% too narrow, by our tests."], "values": {"electron_frohlich_coupling": 4.69, "electron_polaron_binding_meV": 370, "electron_polaron_mass_m_e": 13, "hole_frohlich_coupling": null, "hole_polaron_binding_meV": null, "hole_polaron_mass_m_e": null, "mean_longitudinal_polar_phonon_meV": 73}, "structure": {"cell": {"a": 6.156, "b": 6.152, "c": 12.214, "alpha": 99.41, "beta": 99.34, "gamma": 99.7}, "sites": [["Sc", "2i", 0.1051, 0.1363, 0.4059], ["Sc", "2i", 0.1786, 0.3945, 0.6814], ["Sc", "2i", 0.1873, 0.3926, 0.1798], ["Sc", "2i", 0.3585, 0.6789, 0.9456], ["Hf", "2i", 0.1112, 0.1402, 0.9058], ["Hf", "2i", 0.3579, 0.6827, 0.4442], ["Hf", "2i", 0.496, 0.9945, 0.7509], ["O", "2i", 0.0702, 0.4188, 0.8405], ["O", "2i", 0.0814, 0.8247, 0.9639], ["O", "2i", 0.084, 0.8217, 0.4634], ["O", "2i", 0.0848, 0.4222, 0.3415], ["O", "2i", 0.1743, 0.0621, 0.7116], ["O", "2i", 0.1828, 0.0558, 0.2004], ["O", "2i", 0.3179, 0.4151, 0.0374], ["O", "2i", 0.3241, 0.4266, 0.5403], ["O", "2i", 0.4022, 0.6765, 0.7783], ["O", "2i", 0.4069, 0.6833, 0.2817], ["O", "2i", 0.4396, 0.0953, 0.911], ["O", "2i", 0.4445, 0.0917, 0.4118]], "relaxed_in": "r²SCAN", "starting_structure": "a calculated one from the Materials Project"}, "ground_state": {"method": "r²SCAN", "program": "dft", "energy_above_hull_meV_per_atom": 15, "magnetic_order": "none"}, "notes_on_the_results": {"notes": ["ε∞ is 4.47 and ε₀ is 23.6, and 1/ε∞ − 1/ε₀, as a mean over directions, is 0.182. The longitudinal polar modes that screen most lie between 38 and 91 meV.", "Electrons, at the zone-boundary point k = (0.5, −0.5, 0): the conductivity mass is 3.6, and α uses ⟨√m⟩² = 3.4. Summed over the polar modes, α is 4.69, and with a mean phonon of 74 meV the length √(ħ/2mω) is 3.9 Å. The polaron is bound by 370 meV, and its mass is 13. By direction and band, the masses run from about 2.1 to 6.3 or more, so one mass stands for them only roughly. So heavy a carrier, with so short a length, may really be a small polaron, which this model doesn't describe.", "Holes, at Γ: the conductivity mass is 4.1, and α uses ⟨√m⟩² = 4.9. Summed over the polar modes, α is 5.57, and with a mean phonon of 73 meV the length √(ħ/2mω) is 3.3 Å. The polaron is bound by 451 meV, and its mass is 26. With the band's anisotropy, the coupling adds to the polaron's mass, to first order, as α = 6.51 would in a round band. By direction and band, the masses run from about 0.69 to 25 or more, so one mass stands for them only roughly. The polaron's binding and mass are unsure, since so strongly coupled a carrier may well trap itself and hop, which a large polaron's model doesn't describe. The conductivity mass and the polaron's mass are unsure, since they depend on how the band is interpolated and averaged between the calculated directions. None of these numbers for the holes counts as a value, since in some directions their band turns back short of the energy at which its mass is fitted, so that the fitted masses jump from one direction to the next, and since in r²SCAN another valley at a point near k = (−0.16, 0.27, 0.22), or a flat stretch of the band, lies within 0.05 eV of their edge, and the model leaves that out.", "Each band within 0.12 eV of an edge is calculated out to 0.4 Å⁻¹ from it, and interpolated smoothly between the calculated directions. The conductivity mass is from the carriers' mean squared speed in those bands, by Boltzmann's weights. Their kT is set to two fifths of the phonons' energy, so that a parabolic band's current would be carried at that energy.", "For the coupling and the range of masses, a band is taken as a parabola in each direction, which understates α and the polaron's mass where it flattens further out. Where it doesn't reach the phonons' energy, the parabola is fitted where it comes nearest to that, and is rough. In the coupling, a split-off band counts by its Boltzmann factor at 300 K, or is left out if it's over 0.04 eV away and flat in some direction. A polaron's mass is the conductivity mass times the factor that Feynman's whole solution gives for the ellipsoid that best fits its band."]}, "run_times": {"this_property": ["r²SCAN DFPT Γ-point phonons, permittivity and Born charges with their ground state (38 atoms, 24 k-points, further k-points of its own for the field's response): 4.1 min on 16 vCPUs (AMD EPYC).", "r²SCAN single point with band energies, 4 runs (38 atoms, 24 k-points): from 26 s (bands at 45 k-points) to 79 s (bands at 189 k-points) on 16 vCPUs (AMD EPYC), summing to 3.2 min.", "Together these used 2.0 vCPU-hours."]}}